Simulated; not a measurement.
{"formula": "BaLaAuTe2S", "space_group": "Cmcm", "property": "Seebeck coefficient against doping and temperature", "of": {"carriers": "electrons"}, "method": {"name": "Boltzmann equation at a constant relaxation time, on HSE06's bands with spin–orbit coupling, as our own script fitted them to its levels and r²SCAN's", "program": "The DFT code and BoltzTraP2 26.3.1", "known_error": "In our only tests with gaps over 1 eV in r²SCAN, on three oxides and TiCoSb, whose gaps reach 2.2 eV, it fell short of all 14 measured coefficients, typically by a third."}, "notes": ["BoltzTraP2 interpolated the bands from 200 k-points that symmetry leaves distinct, and misses further points near the edges by about 2 meV.", "Each mass is that of one parabolic band with as many electrons and the same conductivity or Seebeck coefficient.", "The values without an axis are for grains of all orientations side by side.", "While one sign of carrier conducts, the coefficient depends on how the relaxation time changes with energy, and not on its length. The second set of values has scattering in proportion to the density of states, which in doped crystals missed measurements by more, nearly always falling short, and sometimes had the wrong sign.", "Doping only moves the Fermi level in the static crystal's bands, which is crude at 10²¹ per cm³. Phonon drag and polarons are left out, and whether the crystal can be so doped or so heated isn't calculated.", "The remaining notes are on the crystal's structure and ground state.", "Without spin–orbit coupling, a narrow gap in r²SCAN+rVV10 of a compound of Sb, Te, Hg or Tl can be too wide as well as too narrow."], "caution": "Some of these results are doubtful; see the notes after them.", "values": {"seebeck_coefficient_microvolt_per_K": null}, "structure": {"cell": {"a": 4.458, "b": 14.866, "c": 10.985}, "sites": [["Ba", "4c", 0, 0.2761, 0.25], ["La", "4a", 0, 0, 0], ["Au", "4c", 0, 0.5256, 0.25], ["Te", "8f", 0, 0.3507, 0.5624], ["S", "4c", 0, 0.931, 0.25]], "relaxed_in": "r²SCAN+rVV10", "starting_structure": "a calculated one from the Open Quantum Materials Database"}, "ground_state": {"method": "r²SCAN+rVV10", "program": "dft", "energy_above_hull_meV_per_atom": 52, "magnetic_order": "none"}, "notes_on_the_results": {"notes": ["The fit to HSE06's levels misses by more than our check allows. So the figures are only a guide, and aren't counted as this crystal's values.", "The bands are r²SCAN's, corrected by a fit to HSE06's own levels at 60 k-points. Near the edges the fit misses a point that is left out of it by about 30 meV, on average.", "The bands have a gap of 1.32 eV, against a gap of 1.03 eV in r²SCAN with spin–orbit coupling. HSE06 places f bands only roughly, so these results would be unreliable if the narrow f bands of La lay near a band edge, which this calculation doesn't tell.", "Within 0.3 eV of their bottom, the conduction bands have minima at the zone-boundary point k = (0, 1, 0) (one valley), at the zone-boundary point k = (0, 1, 0) (one valley, 0.19 eV higher) and at Γ (one valley, 0.25 eV higher). Here k is in the reciprocal axes of the conventional cell. Near the conduction band's bottom the fit misses one of HSE06's own levels by 73 meV, so a valley there may be only the fit's, and the electrons' masses and coefficients may be well off. Valleys with a barrier of under 15 meV between them count as one.", "The undoped values hang on the gap, and the coefficient above all on the assumption that electrons and holes have the same relaxation time. At 600 and 900 K they hold only for a perfect crystal, since a real one's defects can outnumber so few carriers. At 600 K the coefficient can be tens of μV/K off, since the sums count no state over 18 kT from the Fermi level. At 300 K the gap is too wide for the sums to give them.", "The highest power factor is sought among the dopings of 10¹⁷ to 10²¹ per cm³ that give the coefficient the carriers' own sign, and leave the Fermi level within 0.5 eV of the gap. At 300 K its coefficient is under 100 μV/K in size, so the carriers' own conduction of heat would leave a poor thermoelectric."]}, "run_times": {"this_property": ["r²SCAN single point, 2 runs (12 atoms): 11 s (45 k-points) and 23 s (120 k-points) on 4 vCPUs (AMD EPYC).", "r²SCAN single point with band energies (12 atoms, 45 k-points, bands at 62 k-points): 11 s on 16 vCPUs (AMD EPYC).", "r²SCAN single point with band energies (12 atoms, 45 k-points, bands at 18 k-points): 22 s on 4 vCPUs (AMD EPYC).", "r²SCAN+SOC single point with band energies, 6 runs (12 atoms, 45 k-points): from 20 s (bands at 6 k-points) to 82 s (bands at 60 k-points) on 16 vCPUs, summing to 3.6 min.", "Gaussian-process model of a hybrid's correction to the bands, 5 runs: 2 to 4 s each on 4 vCPUs (Intel Xeon), summing to 14 s.", "HSE06+SOC single point with band energies, 5 runs (12 atoms, 12 k-points, light settings): from 96 s to 2.0 min (both of those: bands at 9 k-points) on 32 vCPUs (Intel Xeon), summing to 8.9 min.", "BoltzTraP2, band interpolation and Boltzmann transport (12 atoms, 9 bands, 200 irreducible k-points): 13 s on 4 vCPUs (Intel Xeon).", "BoltzTraP2, band interpolation and search for valleys (12 atoms, 9 bands, 200 irreducible k-points): 12 s on 4 vCPUs (Intel Xeon).", "Together these used 5.9 vCPU-hours."]}}